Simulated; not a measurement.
{"formula": "MgTa2Co3Sb3", "space_group": "Cc", "property": "relaxed structure and formation energy", "method": {"name": "r²SCAN", "program": "dft", "known_error": "On compounds other than oxides and halides in our tests, it missed measured formation enthalpies by 0.06 eV per atom and volumes by 1.6% on average. Its competing phases and elements may have used any of our builds. Put on one zero, their energies agreed within 0.13 meV per atom in nine of ten, but about one magnetic run in fifty ended in another state."}, "notes": ["A learned potential took the relaxation's first steps, and DFT finished it. No distortion of lower symmetry was looked for, except any that an order of spins or orbitals brings, so the crystal may be unstable against one.", "The values with spin–orbit coupling rest on a further run, with no atom moved. All the others leave it out.", "The hull is built from a list of measured and predicted phases of these elements, in the same method. Most of those were relaxed by a learned potential and then loosely by DFT, which in a few left the potential's cell as it was.", "In our tests the cohesive energies of 22 transition metals missed by 0.4 eV per atom on average, and a compound carries its elements' errors in proportion.", "A label such as Ta1 counts that element's sites, in the structure's order.", "Our list of phases has no other structure of this formula, so none was compared.", "r²SCAN puts the magnetic metals Cr, Fe and Co too low in energy beside many of their compounds, so one that has been made can seem unstable, most of all where that element is among its competing phases. In our tests, the formation energies of CoSb, Co₂P, Zr₂Co, HfCo₂, FeGe, FeSi and Cr₃Si lay about 0.1 to 0.2 eV per atom above measured ones, but those of Pt's alloys with Cr or Fe (CrPt₃, FePt, FePt₃ and Fe₃Pt) lay about as far below."], "caution": "Some of these results are doubtful; see the notes after them.", "values": {"formation_energy_eV_per_atom": -0.36, "energy_above_hull_meV_per_atom": 0, "cohesive_energy_eV_per_atom": 4.74, "band_gap_eV": 1.16, "gap_is_direct": false, "least_direct_gap_eV": 1.17, "density_g_per_cm3": 9.85, "volume_Å3_per_atom": 17.39, "magnetic_order": "none", "formation_energy_with_spin_orbit_eV_per_atom": -0.356, "band_gap_with_spin_orbit_eV": 1.13, "least_direct_gap_with_spin_orbit_eV": 1.16, "dimensions_of_bonding": 3, "is_polar": true, "nearest_neighbours_Å": {"Ta–Co": 2.46, "Co–Sb": 2.5, "Mg–Co": 2.64}, "neighbours": {"Mg": "4 Co (1 at 2.64, 2 at 2.69 and 1 at 2.71 Å) and 6 Sb at 2.89 to 2.95 Å", "Ta1 and Ta2": "4 Co at 2.46 to 2.54 Å and 6 Sb at 2.95 to 3.04 Å", "Co1": "2 Ta at 2.46 and 2.47 Å, 4 Sb (2 at 2.51 and 2 at 2.61 Å) and 2 Mg at 2.64 and 2.69 Å", "Co2 and Co3": "4 Sb at 2.50 to 2.62 Å, 3 Ta at 2.51 to 2.54 Å and 1 Mg at 2.69 to 2.71 Å", "Sb1 and Sb2": "4 Co at 2.50 to 2.62 Å, 2 Mg at 2.90 to 2.95 Å and 4 Ta at 2.96 to 3.03 Å", "Sb3": "4 Co (2 at 2.51, 1 at 2.60 and 1 at 2.61 Å), 2 Mg at 2.89 and 2.93 Å and 4 Ta at 2.95 to 3.04 Å"}, "shortest_distances_of_other_pairs_Å": {"Co–Co": 3.97}, "lowest_mixture_of_other_formulas": [{"formula": "Ta4Co5Sb5", "space_group": "I-4", "share_of_atoms": 0.726, "formation_energy_eV_per_atom": -0.311, "structure_is_from": "OQMD"}, {"formula": "Mg3Sb2", "space_group": "Ia-3", "share_of_atoms": 0.185, "formation_energy_eV_per_atom": -0.517, "structure_is_from": "the Materials Project"}, {"formula": "Co", "share_of_atoms": 0.059}, {"formula": "TaCo", "space_group": "Pm-3m", "share_of_atoms": 0.03, "formation_energy_eV_per_atom": -0.207, "structure_is_from": "the Materials Project"}], "energy_above_that_mixture_meV_per_atom": -32}, "structure": {"cell": {"a": 7.267, "b": 12.586, "c": 7.262, "beta": 109.48}, "sites": [["Mg", "4a", 0, 0.0851, 0], ["Ta", "4a", 0.001, 0.2512, 0.5054], ["Ta", "4a", 0.0058, 0.4168, 0.0053], ["Co", "4a", 0.3641, 0.4066, 0.1145], ["Co", "4a", 0.3718, 0.2408, 0.636], ["Co", "4a", 0.3954, 0.0833, 0.1363], ["Sb", "4a", 0.2443, 0.0793, 0.755], ["Sb", "4a", 0.2505, 0.2476, 0.2565], ["Sb", "4a", 0.262, 0.4188, 0.7498]], "relaxed_in": "r²SCAN", "before_relaxation": {"source": "a calculated one from the Open Quantum Materials Database", "space_group": "Cc", "cell": {"a": 7.311, "b": 12.654, "c": 7.3, "beta": 109.47}, "sites": [["Mg", "4a", 0, 0.0847, 0], ["Ta", "4a", 0.0008, 0.2509, 0.5061], ["Ta", "4a", 0.0057, 0.4166, 0.006], ["Co", "4a", 0.3647, 0.4071, 0.1155], ["Co", "4a", 0.372, 0.2414, 0.6366], ["Co", "4a", 0.3943, 0.0834, 0.1369], ["Sb", "4a", 0.2448, 0.0793, 0.7558], ["Sb", "4a", 0.2501, 0.2475, 0.2573], ["Sb", "4a", 0.2613, 0.4187, 0.7496]]}}, "notes_on_the_results": {"notes": ["The formation energy is relative to hcp Mg, bcc Ta, ferromagnetic fcc Co (lower in r²SCAN than its usual form) and rhombohedral Sb.", "The Mg₃Sb₂ in the mixture lies 21 meV per atom below its usual form, which is in space group P-3m1 (COD 1539534).", "The relaxed crystal is itself among the listed phases, one from OQMD.", "No moments survive from a start with parallel spins.", "The band gap is indirect, from a point near k = (0.54, 0.13, −0.03) to the zone-boundary point k = (0, 1, 0). The least direct gap lies at the zone-boundary point k = (0, 1, 0). Here k is in the reciprocal axes of the conventional cell.", "Without spin–orbit coupling, a narrow gap in r²SCAN of a compound of Sb, Te, Hg or Tl can be too wide as well as too narrow."]}, "run_times": {"relaxation_and_ground_state": ["The learned potential PET-OMat, first guess at the structure, which DFT may not use (18 atoms): 13 s on 4 vCPUs (AMD EPYC).", "r²SCAN single point, 2 runs (18 atoms): 11 s (3×3×3 k-mesh) and 47 s (32 k-points, spin-polarised) on 4 vCPUs (AMD EPYC).", "r²SCAN single point (18 atoms, 5×5×5 k-mesh): 17 s on 16 vCPUs (AMD EPYC).", "r²SCAN relaxation (18 atoms, 32 k-points, 4 steps): 13 s on 16 vCPUs (AMD EPYC).", "r²SCAN single point with band energies (18 atoms, 36 k-points, bands at 85 k-points): 25 s on 16 vCPUs (AMD EPYC).", "r²SCAN single point with band energies, 2 runs (18 atoms, 36 k-points): 32 s (bands at 15 k-points) and 42 s (bands at 24 k-points) on 4 vCPUs (AMD EPYC).", "r²SCAN+SOC single point with band energies (18 atoms, 3×3×3 k-mesh, bands at 11 k-points): 32 s on 16 vCPUs (AMD EPYC).", "Together these used 33 vCPU-minutes."]}}